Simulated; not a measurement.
{"title": "Selective deposition: binding and first reactions of tBuCOOH [pivalic acid] on bare Mo(110)", "notation": "A star marks what is bound to the surface.", "series": [{"series": "Selective deposition: tBuCOOH [pivalic acid] on each surface", "what_changes": "the surface"}, {"series": "Selective deposition: each inhibitor on bare Mo(110)", "what_changes": "the inhibitor"}], "method": {"slab": "The slab was cut from the bulk crystal, with 4 atomic layers. The lowest 2 are held at the bulk's places. For this record DFT relaxed all but the 32 held atoms of the slab's 64 (Mo₆₄), in a periodic cell of 10.89 by 10.89 Å at 109° (1.12 nm²) that is 27.5 Å high.", "dft": "Plane-wave PAW DFT, with a cutoff of 540 eV (around which the plane waves fade out), a 3×3 mesh of k-points centred on Γ, Gaussian smearing of 0.2 eV and a dipole correction. Each gas is one molecule in a box, at the same cutoff. Structures were converged on r²SCAN+rVV10's own forces, to 0.03 eV/Å unless a doubt says otherwise, by our optimiser, in which a learned potential only chooses the next point. Each energy is then a single point with a search for lower electronic states, magnetic ones included. The values in optB88-vdW, rev-vdW-DF2 and RPBE are such single points on r²SCAN+rVV10's structures, and not those methods' own minima or saddles. RPBE has no dispersion term, so can put a state that dispersion binds, as it does a large adsorbed molecule, far too high.", "search_for_poses": "Poses of the whole molecule were proposed by the learned potential PET-MAD-S 1.6.0 and another learned potential, from 240 starts and by brief heating. DFT relaxed 6 of the lowest. The bound state is the lowest that stayed whole, of those and of the reactions' own starts, and a lower one may exist.", "search_for_reactions": "The sorts of reaction were chosen by rule, from the molecule's groups and the face's sites. Each was searched with the potential PET-MAD (PET-MAD-S 1.6, learned from r²SCAN without spin), with D3(BJ) added, from many docked starts at a few sites of each kind and from the lowest poses, by climbing from half-made bonds and by driving them. DFT followed the likeliest paths of the likeliest sorts, going by their tops and by how firmly their products are held. A product is its own path's, and a lower one may lie at another site. A saddle has a negative curvature in DFT, and was followed down on both sides. No barrier was searched for between the gas, the bound state and a path's own start. A lower path, or another reaction altogether, may exist.", "warnings": "The optimiser's points go through the program's interface for dynamics, which can warn of a trajectory's energy whenever the search jumps to an unrelated structure. A real change of electronic state at a given structure shows against its single point, and is then listed as a doubt.", "states": "All of these are r²SCAN+rVV10's, unless a key names another method. An atom's number is its place in the cell, and a bonded neighbour is any atom within about 1.3 times the sum of the covalent radii, which at a saddle can be a mere contact. Energies count from the surface before the step, with any arriving gas far away. An imaginary wavenumber is from DFT's curvature along a direction that the optimiser's model gave, so its size is a lower limit. Where a molecule has no bound empty level, its LUMO is a state of its box. A d band's centre is taken from 10 eV below the Fermi level to 5 eV above. The dipole is the whole cell's, and is positive where its positive end is on top. Lists of vibrations hold the other atoms still, and so can give a smaller imaginary one. Positions are those of the molecule and the atoms that hold it, with the vacuum along +z."}, "known_errors": ["This method's transition states missed our check against measurements: r²SCAN+rVV10 put 18 of 19, mostly of small molecules on silicon and metals, lower against the gas than experiments do, and was off by 0.38 eV on average (76% of their mean size, or 3.7 decades in a rate at 250 °C), and rev-vdW-DF2 by 0.30 eV (59%). A second check judged r²SCAN+rVV10's mean errors by pass marks that we fixed beforehand. Its measurements are mostly of small molecules, and its desorptions mostly of weakly bound ones, near 200 K. The 55 free-energy barriers to desorption from metals were 22% off, mostly too high, which passes, but is no better than guessing one value for all (rev-vdW-DF2 was 30% off, mostly too low, and misses). Without Au and Ag r²SCAN+rVV10's error is 32%, which would miss. The 31 on bare oxides and graphite were 18% off, which passes (rev-vdW-DF2 was 29% off, and misses). The 20 prefactors of desorption were 1.5 decades off, mostly too high, which only just passes, but is no better than guessing one value for all. The 16 free-energy barriers to a first reaction on metals were 26% off, mostly too low, which misses (rev-vdW-DF2 was 26% off, mostly too low, and misses). The 14 free-energy barriers to a layer's decomposition on metals were 51% off, mostly too high, which misses, and is no better than guessing one value for all (rev-vdW-DF2 was 50% off, and misses). The worst was four times too high, in a perfect layer that left its fragments no free site, and 3 more layers gave no value. The 10 chances that a precursor reacts at a collision were 4.2 decades off, too high in 8, which misses, and is no better than guessing one value for all (rev-vdW-DF2 was 4.0 decades off, too high in 8, and misses). About half of those references are our estimates from the dose that saturates a face, whereas the calculation is for its best site. The 12 chances that H₂ or CH₄ reacts at a collision with a metal were 1.6 decades off, too high in 12, which passes (rev-vdW-DF2 was 1.0 decades off, too high in 10, and passes). The 43 full layers' densities were 27% off, which misses. On metals the outcome was right for 42 of 43 molecules that react on heating, and 18 of 27 that leave whole, which misses. Another 5 of its slowest cases hadn't ended. No rate was checked for a precursor of Mo, Ru or Hf, on a native oxide, or for any precursor on a layer.", "In r²SCAN+rVV10, 39 bound states moved by 0.02 eV on average (1% of the binding), and by 0.2 eV at most. The tops of 34 fastest reactions moved by 0.11 eV (11% of the barrier): four were lower by 0.1 to 0.5 eV, and three were higher, the worst by 0.8 and 1.2 eV. Once a slower reaction's top fell by 0.5 eV, which made it the fastest. Both searches share their potentials and their rules for sites, so they can miss the same path.", "Outside the rates, energies are electronic ones, extrapolated to no smearing, with no zero-point, thermal or entropy terms and no spin–orbit coupling. They hold for this slab and coverage, and the slab's size wasn't varied for this case.", "The face is one ideal slab, without steps, defects or impurities other than any that its description names, and it carries one such molecule in each cell.", "These are calculated steps on ideal slabs, and no forecast of whether or where a film grows, even where the methods agree. A rule that we built on such steps called 22 of 50 published cases of selective deposition rightly (44%), where always saying “no selectivity” gets 25."], "binding": {"value": {"quantity": "adsorption energy, which is negative where it binds. With its sign turned it's the barrier to desorption, if none lies in the way of adsorption", "eV": {"r²SCAN+rVV10": -2.17, "optB88-vdW": -1.94, "rev-vdW-DF2": -1.87, "RPBE": -0.31}, "agreement": "The slab's 3 methods with dispersion agree on the sign, and span 0.30 eV, or 14% of r²SCAN+rVV10's value. RPBE, without dispersion, has the same sign as r²SCAN+rVV10."}, "relaxed_poses_above_the_lowest_in_r²SCAN+rVV10_eV": "0.00, 0.00, 0.22, 0.69, 0.70, 0.79. These are the relaxations' own energies, before any search for a lower magnetic state.", "held_by": "1 bond between its C and the face's Mo and 4 bonds between its O and the face's Mo", "shortest_distances_Å": {"its C to the face's Mo": 2.17, "its O to the face's Mo": 2.15}, "its_most_stretched_bond": "C–O, by 20%", "states": {"the surface alone": {"bonded_neighbours_Å": {"Mo49": "10 Mo at 2.65 to 3.15", "Mo54": "10 Mo at 2.65 to 3.14"}, "bader_charges_e": {"Mo49": -0.07, "Mo54": -0.07}, "work_function_eV": 4.74, "d_band_centres_from_the_fermi_level_eV": {"Mo49": -0.34, "Mo54": -0.34}, "dipole_e_Å": 0.08}, "the free molecule": {"bonded_neighbours_Å": {"C69": "O70 1.20, O71 1.36, C66 1.52", "O70": "C69 1.20"}, "bader_charges_e": {"C69": 1.61, "O70": -1.23}, "homo_lumo_gap_eV": {"r²SCAN+rVV10": 5.91}}, "the bound molecule": {"bonded_neighbours_Å": {"Mo49": "O70 2.15, 10 Mo at 2.66 to 3.22", "Mo54": "C69 2.17, O70 2.31, 10 Mo at 2.68 to 3.22", "C69": "O71 1.44, O70 1.44, C66 1.53, Mo54 2.17", "O70": "C69 1.44, Mo49 2.15, Mo53 2.19, Mo54 2.31"}, "bader_charges_e": {"Mo49": 0.19, "Mo54": 0.3, "C69": 0.62, "O70": -1.17, "sum over the atoms from the gas": -1.04}, "work_function_eV": 3.93, "dipole_e_Å": 0.57}}, "vibrations": {"method": "r²SCAN+rVV10, harmonic, with imaginary wavenumbers written as negative", "moving_atoms": "C5H10O2", "zero_point_energy_less_the_reactants_eV": -0.05, "wavenumbers_per_cm": [3590, 3104, 3098, 3086, 3081, 3081, 3047, 3011, 3007, 2949, 1508, 1500, 1486, 1475, 1462, 1454, 1406, 1376, 1367, 1256, 1242, 1231, 1213, 1038, 1031, 994, 955, 943, 932, 886, 812, 717, 644, 560, 525, 465, 427, 402, 385, 332, 317, 296, 264, 254, 231, 210, 174, 136, 73, 56, 53]}, "positions_Å": "Mo49 3.59 5.12 12.61; Mo50 2.63 7.77 12.69; Mo53 6.42 5.09 12.63; Mo54 5.47 7.73 12.66; C65 5.26 8.78 16.53; C66 5.46 7.35 16.03; C67 4.80 6.35 17.00; C68 6.95 7.04 15.94; C69 4.79 7.24 14.66; O70 4.97 5.95 14.04; O71 3.37 7.44 14.76; H72 4.21 9.04 16.60; H73 5.74 9.49 15.85; H74 5.72 8.89 17.51; H75 5.32 6.37 17.96; H76 3.76 6.60 17.20; H77 4.86 5.33 16.61; H78 7.45 7.75 15.26; H79 7.41 7.15 16.92; H80 7.14 6.03 15.58; H81 2.95 6.72 15.26"}, "reactions": [{"sort": "scission of its O–H bond", "equation": "tBuCOOH → C₅H₉O* + O* + H*, in which further bonds part too", "reacting_bonds": {"where_the_path's_search_began": "with the molecule's H brought to a Mo atom bonded to ten Mo, and its O to a Mo atom bonded to ten Mo", "bonds_to_break": ["O71–H81"], "pairs_that_the_search_drew_together": ["H81–Mo50", "O70–Mo49"]}, "outcome": "One saddle was found on the path.", "doubts": ["Some of these results are doubtful; see the notes after them."], "values": [{"quantity": "barrier, from the bound molecule to the highest saddle", "eV": {"r²SCAN+rVV10": 0.51, "optB88-vdW": 0.5, "rev-vdW-DF2": 0.45, "RPBE": 0.49}, "agreement": "The slab's 3 methods with dispersion span 0.06 eV, or 12% of r²SCAN+rVV10's value."}, {"quantity": "energy of the highest saddle, from the reactants apart", "eV": {"r²SCAN+rVV10": -1.66, "optB88-vdW": -1.44, "rev-vdW-DF2": -1.42, "RPBE": 0.18}, "agreement": "The slab's 3 methods with dispersion agree on the sign, and span 0.24 eV, or 14% of r²SCAN+rVV10's value. RPBE, without dispersion, has the opposite sign to r²SCAN+rVV10."}, {"quantity": "reaction energy with all the products on the surface, from the reactants apart", "eV": {"r²SCAN+rVV10": -4.71, "optB88-vdW": -4.3, "rev-vdW-DF2": -4.26, "RPBE": -2.48}, "agreement": "The slab's 3 methods with dispersion agree on the sign, and span 0.45 eV, or 10% of r²SCAN+rVV10's value. RPBE, without dispersion, has the same sign as r²SCAN+rVV10."}], "states": [{"state": "the path's start", "is": "a minimum", "energy_eV": -2.17, "lengths_Å": {"O71–H81": 0.97, "H81–Mo50": 2.8, "O70–Mo49": 2.15}, "bonded_neighbours_Å": {"Mo49": "O70 2.15, 10 Mo at 2.66 to 3.22", "Mo50": "O71 2.23, 10 Mo at 2.62 to 3.22", "O70": "C69 1.44, Mo49 2.15, Mo53 2.19, Mo54 2.31", "O71": "H81 0.97, C69 1.44, Mo50 2.23", "H81": "O71 0.97"}, "bader_charges_e": {"Mo49": 0.19, "Mo50": 0.21, "O70": -1.16, "O71": -1.17, "H81": 0.58, "sum over the atoms from the gas": -1.03}, "work_function_eV": 3.93, "dipole_e_Å": 0.57, "other_bonds_since_the_reactants": "Mo50–O71, Mo53–O70, Mo54–C69 and Mo54–O70 formed"}, {"state": "the saddle", "is": "a saddle", "energy_eV": -1.66, "lengths_Å": {"O71–H81": 1.26, "H81–Mo50": 2.13, "O70–Mo49": 2.14}, "imaginary_wavenumber_per_cm": 1418, "bonded_neighbours_Å": {"Mo49": "O70 2.14, H81 2.15, 10 Mo at 2.63 to 3.21", "Mo50": "H81 2.13, O71 2.16, 10 Mo at 2.61 to 3.23", "O70": "C69 1.46, Mo49 2.14, Mo53 2.18, Mo54 2.25", "O71": "H81 1.26, C69 1.39, Mo50 2.16", "H81": "O71 1.26, Mo50 2.13, Mo49 2.15"}, "bader_charges_e": {"Mo49": 0.24, "Mo50": 0.31, "O70": -1.14, "O71": -1.11, "H81": 0.13, "sum over the atoms from the gas": -1.32}, "work_function_eV": 4.29, "dipole_e_Å": 0.34, "other_bonds_since_the_reactants": "Mo53–O70, Mo54–C69 and Mo54–O70 formed"}, {"state": "the path's end", "is": "a minimum", "energy_eV": -4.71, "lengths_Å": {"O71–H81": 3.4, "H81–Mo50": 2.05, "O70–Mo49": 2.05}, "bonded_neighbours_Å": {"Mo49": "H81 1.93, O70 2.05, 10 Mo at 2.69 to 3.14", "Mo50": "H81 2.05, O71 2.14, C69 2.50, 10 Mo at 2.67 to 3.22", "O70": "Mo53 1.98, Mo49 2.05, Mo54 2.06", "O71": "C69 1.42, Mo51 2.13, Mo50 2.14, Mo55 2.35", "H81": "Mo49 1.93, Mo61 1.99, Mo50 2.05"}, "bader_charges_e": {"Mo49": 0.47, "Mo50": 0.45, "O70": -1.12, "O71": -1.15, "H81": -0.47, "sum over the atoms from the gas": -2.74}, "work_function_eV": 4.31, "dipole_e_Å": 0.33, "other_bonds_since_the_reactants": "Mo49–H81, Mo50–C69, Mo50–O71, Mo51–O71, Mo53–O70, Mo54–C69, Mo54–O70, Mo55–C69 and 2 more formed, and C69–O70 parted"}], "vibrations_at_its_top": {"method": "r²SCAN+rVV10, harmonic, with imaginary wavenumbers written as negative", "moving_atoms": "C5H10MoO2", "zero_point_energy_less_the_reactants_eV": -0.24, "wavenumbers_per_cm": [3114, 3107, 3095, 3088, 3072, 3048, 3022, 2993, 2941, 1506, 1489, 1486, 1474, 1461, 1457, 1404, 1374, 1367, 1251, 1236, 1222, 1059, 1044, 1042, 1017, 990, 956, 945, 934, 883, 808, 696, 648, 541, 506, 437, 410, 391, 337, 324, 299, 291, 269, 230, 218, 194, 168, 157, 152, 142, 73, 60, 48, -1423]}, "positions_Å": {"the saddle": "Mo49 3.59 5.07 12.61; Mo50 2.63 7.79 12.68; Mo53 6.42 5.10 12.64; Mo54 5.42 7.70 12.66; C65 4.78 8.86 16.44; C66 5.17 7.45 15.99; C67 4.62 6.40 16.97; C68 6.69 7.33 15.94; C69 4.54 7.21 14.62; O70 4.96 5.96 14.00; O71 3.15 7.22 14.69; H72 3.70 8.97 16.48; H73 5.18 9.60 15.74; H74 5.20 9.06 17.42; H75 5.06 6.56 17.96; H76 3.54 6.48 17.05; H77 4.87 5.39 16.64; H78 7.12 8.07 15.24; H79 7.11 7.53 16.93; H80 7.02 6.34 15.62; H81 2.61 6.23 14.13", "the path's end": "Mo49 3.62 5.14 12.68; Mo50 2.62 7.73 12.69; Mo51 1.75 10.33 12.61; Mo53 6.43 5.07 12.61; Mo54 5.39 7.67 12.74; Mo55 4.59 10.27 12.64; Mo61 0.93 5.16 12.61; C65 4.35 10.10 16.36; C66 4.60 8.73 15.72; C67 3.68 7.68 16.37; C68 6.06 8.34 15.94; C69 4.27 8.80 14.23; O70 5.12 5.94 13.83; O71 2.97 9.34 14.05; H72 3.31 10.41 16.26; H73 4.98 10.87 15.88; H74 4.61 10.07 17.42; H75 3.87 7.64 17.44; H76 2.63 7.93 16.21; H77 3.88 6.69 15.95; H78 6.74 9.08 15.50; H79 6.27 8.28 17.01; H80 6.30 7.36 15.50; H81 2.30 6.02 13.77"}, "notes_on_the_results": {"doubts": ["By the path's end, Mo50–C69, Mo53–O70, Mo54–C69, Mo54–O70 and Mo55–C69 formed, and C69–O70 parted too. The energies include that."]}}, {"sort": "scission of one of its C–H bonds", "equation": "tBuCOOH → C₅H₉O₂* + H*, by C–H scission", "reacting_bonds": {"where_the_path's_search_began": "at a C bonded to one C and three H, over one Mo atom", "bonds_to_break": ["C67–H77"], "pairs_that_the_search_drew_together": ["H77–Mo63", "C67–Mo63"]}, "outcome": "One saddle was found on the path. The product has a lower form, which a learned potential found and DFT relaxed, and the way to it wasn't calculated. The reaction energy is that form's.", "values": [{"quantity": "barrier, from the bound molecule to the highest saddle", "eV": {"r²SCAN+rVV10": 0.96, "optB88-vdW": 0.98, "rev-vdW-DF2": 0.89, "RPBE": 1.13}, "agreement": "The slab's 3 methods with dispersion span 0.09 eV, or 9% of r²SCAN+rVV10's value."}, {"quantity": "energy of the highest saddle, from the reactants apart", "eV": {"r²SCAN+rVV10": -1.21, "optB88-vdW": -0.95, "rev-vdW-DF2": -0.98, "RPBE": 0.82}, "agreement": "The slab's 3 methods with dispersion agree on the sign, and span 0.26 eV, or 21% of r²SCAN+rVV10's value. RPBE, without dispersion, has the opposite sign to r²SCAN+rVV10."}, {"quantity": "reaction energy with all the products on the surface, from the reactants apart", "eV": {"r²SCAN+rVV10": -2.17, "optB88-vdW": -1.75, "rev-vdW-DF2": -1.83, "RPBE": 0.0}, "agreement": "The slab's 3 methods with dispersion agree on the sign, and span 0.42 eV, or 19% of r²SCAN+rVV10's value."}], "states": [{"state": "the saddle", "is": "a saddle", "energy_eV": -1.21, "lengths_Å": {"C67–H77": 1.63, "H77–Mo63": 1.84, "C67–Mo63": 2.43}, "imaginary_wavenumber_per_cm": 958, "bonded_neighbours_Å": {"Mo63": "H77 1.84, C67 2.43, 10 Mo at 2.72 to 3.22", "C67": "H75 1.09, H76 1.10, C66 1.54, Mo63 2.43", "H77": "Mo63 1.84, Mo62 2.15"}, "bader_charges_e": {"Mo63": 0.25, "C67": -0.25, "H77": -0.24, "sum over the atoms from the gas": -1.43}, "work_function_eV": 4.01, "dipole_e_Å": 0.51, "other_bonds_since_the_reactants": "Mo51–C69, Mo52–O70, Mo55–O71, Mo56–O70 and Mo62–H77 formed"}, {"state": "the settled product", "bonded_neighbours_Å": {"Mo63": "H75 1.95, C67 2.38, 10 Mo at 2.64 to 3.14", "C67": "H76 1.12, H75 1.16, C66 1.55, Mo63 2.38, Mo64 2.39, Mo52 2.50", "H77": "Mo50 1.90, Mo51 1.99, Mo62 2.04"}, "bader_charges_e": {"Mo63": 0.18, "C67": -0.51, "H77": -0.47}, "work_function_eV": 4.3, "dipole_e_Å": 0.33}]}], "rates": {"about": "Rates are by transition-state theory, from each named method's energies on r²SCAN+rVV10's structures, with a value for each temperature. The spread is the range of the methods' logarithms. rev-vdW-DF2 and optB88-vdW are close kin, so their agreement shows little. Gases are ideal, with their translation, rigid rotation, symmetry number and spin. Calculated vibrations are r²SCAN+rVV10's harmonic ones, of the whole molecule and of the surface's light atoms that it engages. A small imaginary one counts as real, and any under 50 cm⁻¹ is raised to that. Estimated vibrations come from a rule of ours, which turns a gas's rigid motions into soft vibrations and is fitted to calculated ones, so their prefactors are only typical ones. On 919 calculated states, most of them outside that fit, it misses the free energy's thermal part by 12% on average (about 13-fold in a rate at 280 °C), and by far more with bulky ligands, so it's shifted to match a like calculated state where there is one. Every site is taken to cover 0.2 nm², to match the calculated one, to ignore its neighbours and to trap each molecule that strikes it while it's empty. Desorption follows from that by detailed balance. “At once” marks a constant over kT/h, about 10¹³ s⁻¹, where this theory fails and no spread is given. A reaction's rate is how fast an unreacted site is converted for good, if that were its only reaction. A product can fall back until its by-product leaves, or until a further step uses it up, which is assumed to take a second. Only the time that a site spends unreacted is counted, so a rate can exceed that step's. An H atom that splits off an arriving molecule on a metal is assumed not to return. The rate includes the wait for a molecule, so it can't exceed the collisions, and methods that all reach that limit may still differ on the barrier. Tunnelling, other conformers and a weakly bound molecule's free gliding are left out, so the spread isn't the whole error. These are single steps on an ideal face, and not rates of growth.", "celsius": [150, 250, 350, 450], "gas_pressure_Pa": 10, "log10_collisions_with_a_site_per_second": [4.4, 4.4, 4.3, 4.3], "the_whole_molecule": {"vibrations": "calculated", "entropy_of_adsorption_J_per_mol_K_at_250_C_and_1_bar": -201, "desorption": {"log10_prefactor_per_second_at_250_C": 18.6, "arrhenius_activation_energy_eV_at_250_C": {"r²SCAN+rVV10": 2.15, "rev-vdW-DF2": 1.85, "optB88-vdW": 1.92}, "log10_rate_constant_per_second": {"r²SCAN+rVV10": [-7.0, -2.1, 1.2, 3.6], "rev-vdW-DF2": [-3.5, 0.8, 3.6, 5.6], "optB88-vdW": [-4.3, 0.1, 3.1, 5.2], "spread": [3.5, 2.9, 2.4, 2.0]}}, "log10_share_of_sites_taken_if_it_did_not_react": {"r²SCAN+rVV10": [0.0, 0.0, 0.0, -0.1], "rev-vdW-DF2": [0.0, 0.0, -0.1, -1.4], "optB88-vdW": [0.0, 0.0, 0.0, -0.9], "spread": [0.0, 0.0, 0.1, 1.3]}}, "reactions": [{"equation": "tBuCOOH → C₅H₉O* + O* + H*, in which further bonds part too", "vibrations": "calculated", "over_its_transition_state_from_the_bound_molecule": {"log10_prefactor_per_second_at_250_C": 13.0, "arrhenius_activation_energy_eV_at_250_C": {"r²SCAN+rVV10": 0.35, "rev-vdW-DF2": 0.29, "optB88-vdW": 0.34}, "log10_rate_constant_per_second": {"r²SCAN+rVV10": [8.9, 9.7, 10.2, 10.6], "rev-vdW-DF2": [9.6, 10.3, 10.7, 11.1], "optB88-vdW": [9.0, 9.8, 10.3, 10.7], "spread": [0.7, 0.6, 0.5, 0.5]}}, "log10_reverse_rate_constant_per_second": {"r²SCAN+rVV10": [-23.3, -16.4, -11.7, -8.2], "rev-vdW-DF2": [-20.8, -14.3, -9.9, -6.8], "optB88-vdW": [-21.1, -14.6, -10.1, -6.9], "spread": [2.5, 2.1, 1.8, 1.4]}, "log10_chance_that_a_colliding_molecule_reacts_before_it_leaves": {"r²SCAN+rVV10": [0.0, 0.0, 0.0, 0.0], "rev-vdW-DF2": [0.0, 0.0, 0.0, 0.0], "optB88-vdW": [0.0, 0.0, 0.0, 0.0], "spread": [0.0, 0.0, 0.0, 0.0]}, "log10_rate_per_site_per_second_if_it_were_the_only_reaction": {"r²SCAN+rVV10": [4.4, 4.4, 4.3, 4.3], "rev-vdW-DF2": [4.4, 4.4, 4.3, 4.3], "optB88-vdW": [4.4, 4.4, 4.3, 4.3], "spread": [0.0, 0.0, 0.0, 0.0]}}, {"equation": "tBuCOOH → C₅H₉O₂* + H*, by C–H scission", "note": "By r²SCAN+rVV10 at 150 °C its H could return within a second, so its rate holds only if that H is carried off.", "vibrations": "calculated and estimated", "over_its_transition_state_from_the_bound_molecule": {"log10_prefactor_per_second_at_250_C": 13.0, "log10_rate_constant_per_second": {"r²SCAN+rVV10": [3.5, 5.4, 6.6, 7.5], "rev-vdW-DF2": [4.4, 6.0, 7.2, 8.0], "optB88-vdW": [3.3, 5.2, 6.4, 7.4], "spread": [1.1, 0.8, 0.8, 0.6]}}, "log10_rate_per_site_per_second_if_it_were_the_only_reaction": {"r²SCAN+rVV10": [3.5, 4.3, 4.3, 4.3], "rev-vdW-DF2": [4.1, 4.3, 4.3, 4.3], "optB88-vdW": [3.3, 4.3, 4.3, 4.3], "spread": [0.8, 0.0, 0.0, 0.0]}}]}, "run_times": ["placing of the adsorbate's starts, by geometry alone: 4 s on 4 vCPUs (AMD EPYC).", "relaxations with a learned potential, and not DFT, 2 runs (81 atoms): 1 to 26 s each on one shared H100.", "anneals by molecular dynamics, and relaxations with a learned potential, and not DFT, 3 runs (81 atoms): 22 to 64 s each on one shared H100.", "search for poses with the learned potential PET-MAD-S 1.6.0 and D3 (81 atoms): 1,328 s on 16 vCPUs (AMD EPYC).", "r²SCAN+rVV10 relaxation, with the learned potential PET-MAD choosing the steps, 9 runs (64 to 81 atoms): 94 to 557 s each on 16 vCPUs (AMD EPYC).", "r²SCAN+rVV10 single point, with a search for lower electronic states, 10 runs (64 to 81 atoms): 630 to 1,124 s each on 16 vCPUs (AMD EPYC, Intel Xeon).", "r²SCAN+rVV10 relaxation of a molecule in the DFT code, with the learned potential PET-MAD choosing the steps (17 atoms): 30 s on 8 vCPUs (AMD EPYC).", "r²SCAN+rVV10 single point of a molecule in the DFT code, with a search for lower electronic states (17 atoms): 34 s on 8 vCPUs (AMD EPYC).", "search for the step's paths with the learned potential PET-MAD and D3(BJ), 2 runs (81 atoms): 1,513 to 1,970 s each on 16 vCPUs (AMD EPYC, Intel Xeon).", "r²SCAN+rVV10 search for saddles and their ends in the DFT code, with the learned potential PET-MAD choosing the steps, 2 runs (81 atoms): 5,098 to 5,782 s each on 16 vCPUs (AMD EPYC).", "rev-vdW-DF2 single point of a molecule in the DFT code, with a search for lower electronic states (17 atoms): 20 s on 8 vCPUs (AMD EPYC).", "optB88-vdW single point of a molecule in the DFT code, with a search for lower electronic states (17 atoms): 22 s on 8 vCPUs (AMD EPYC).", "RPBE single point of a molecule in the DFT code, with a search for lower electronic states (17 atoms): 13 s on 8 vCPUs (AMD EPYC).", "rev-vdW-DF2 single point, with a search for lower electronic states, 3 runs (64 to 81 atoms): 327 to 622 s each on 16 vCPUs (AMD EPYC).", "optB88-vdW single point, with a search for lower electronic states, 3 runs (64 to 81 atoms): 302 to 539 s each on 16 vCPUs (AMD EPYC, Intel Xeon).", "RPBE single point, with a search for lower electronic states, 3 runs (64 to 81 atoms): 357 to 919 s each on 16 vCPUs (AMD EPYC, Intel Xeon).", "rev-vdW-DF2 single points on 3 structures in the DFT code, with a search for lower electronic states, 2 runs (81 atoms): 1,467 to 1,941 s each on 16 vCPUs (AMD EPYC).", "optB88-vdW single points on 3 structures in the DFT code, with a search for lower electronic states, 2 runs (81 atoms): 1,384 to 3,000 s each on 16 vCPUs (AMD EPYC, Intel Xeon).", "RPBE single points on 3 structures in the DFT code, with a search for lower electronic states, 2 runs (81 atoms): 1,484 to 1,941 s each on 16 vCPUs (AMD EPYC).", "r²SCAN+rVV10 force constants by finite differences in the DFT code, 7 runs (64 to 81 atoms): 473 to 3,899 s each on 16 vCPUs (AMD EPYC).", "r²SCAN+rVV10 force constants by finite differences in the DFT code (17 atoms): 604 s on 8 vCPUs (AMD EPYC)."]}